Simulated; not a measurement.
{"material": "amorphous BLaO₃ on 4H-SiC", "family": "amorphous insulators on GaN and silicon carbide", "design": {"channel": "4H-SiC", "host": "La", "guest": "B", "share": 0.5, "nitrogen": 0}, "what": "one cell of amorphous BLaO₃", "formula": "La21B21O63", "method": "Quenched from the melt with the learned potential PET-MAD, which also gave the vibrations, and relaxed with its cell in r²SCAN (our DFT code). The gap with vibrations is from one snapshot, so its difference from the gap at rest is noisy. A gap is at Γ. It passes over one filled level for every 20 anions, and up to as many empty ones that are spread over fewer than ten atoms. The optical permittivity is from r²SCAN in VASP.", "check_against_measurements": {"summary": "Barriers for holes were compared with 18 photoemission values from three groups, mostly of simple oxides on GaN. A change of insulator within one group's values was 0.63 eV off, against 1.03 eV for predicting no change, but among the metal oxides alone it was hardly better than predicting no change. Barriers for electrons failed the same check (1.6 eV off, no better than no change), and oxynitrides, the interface's own dipole and the other properties are unchecked.", "properties": {"barrier for holes": {"bar": "missed, with an error in a change of 0.63 eV, where 0.5 was allowed and predicting no change gives 1.03", "least_change_taken_as_resolved": "0.65 eV"}}, "failed": {"barrier for electrons": "an error in a change of 1.63 eV, against a bar of 0.50 and 1.60 for predicting no change"}}, "known_limit": "Against 12 measured cases on GaN and SiC, ten of this method's conduction edges were within about 0.8 eV, as often high as low. MgO's was about 3 eV too low, and that of an oxide of Al and Ti 1.5 eV too high. So a change in the barrier for electrons between insulators was no better than predicting none.", "caveats": ["By our own rule, a cell is partly crystallised if its cations' strongest Bragg peak is over half a perfect crystal's. Glassy ones have 0.15 to 0.4 of it, and some lie between.", "The hybrid's gaps of these glasses can miss those of real films by about 2 eV either way. Silica's is 9.9 eV against a measured 8.9 (Afanas'ev and Stesmans, 2000), and MgO's barriers on GaN are 2.3 eV for holes and 0.1 for electrons, against a measured 1.2 and 2.8 (Supardan and colleagues, 2019)."], "quench_ps": 14.7, "partly_crystallised": false, "density_g_cm3": 4.695, "optical_permittivity_zz": 3.271, "gap_ev": {"r2scan": 4.709, "hse06": 5.863, "dielectric_dependent_pbe0": 7.124, "dielectric_dependent_pbe0_with_vibrations": 6.821}, "cations": {"B": {"anions_around": 3.0, "median_bond_angstrom": 1.378}, "La": {"anions_around": 7.571, "median_bond_angstrom": 2.545}}, "largest_force_left_ev_angstrom": 0.029, "structure_from_learned_potential": {"lattice_angstrom": [[11.357, 0.0, 0.0], [0.0, 11.357, 0.0], [0.0, 0.0, 11.357]], "sites_fractional": [["O", 0.2343, 0.623, 0.4601], ["La", 0.0012, 0.1784, 0.0785], ["O", 0.0701, 0.2006, 0.6704], ["O", 0.3465, 0.4623, 0.3961], ["O", 0.058, 0.3403, 0.508], ["O", 0.7082, 0.4484, 0.3686], ["B", 0.0982, 0.9738, 0.8771], ["B", 0.654, 0.358, 0.3088], ["La", 0.6657, 0.5459, 0.7177], ["B", 0.9984, 0.9833, 0.4533], ["B", 0.2884, 0.7512, 0.0434], ["B", 0.3052, 0.2959, 0.0554], ["B", 0.6207, 0.6069, 0.1278], ["O", 0.8698, 0.1891, 0.8767], ["O", 0.134, 0.5485, 0.2393], ["O", 0.2522, 0.8081, 0.146], ["B", 0.8048, 0.7473, 0.6298], ["O", 0.8068, 0.8157, 0.17], ["O", 0.2962, 0.8192, 0.9447], ["La", 0.9575, 0.3676, 0.7601], ["O", 0.4977, 0.6642, 0.4439], ["O", 0.6203, 0.3645, 0.1931], ["La", 0.1442, 0.4998, 0.0257], ["B", 0.3156, 0.5388, 0.4817], ["O", 0.4786, 0.9419, 0.7355], ["O", 0.7481, 0.7677, 0.737], ["O", 0.1533, 0.6799, 0.7437], ["O", 0.5352, 0.0225, 0.3332], ["O", 0.8543, 0.2676, 0.1775], ["La", 0.5862, 0.1572, 0.1629], ["La", 0.8963, 0.058, 0.6818], ["B", 0.7691, 0.949, 0.4716], ["O", 0.5782, 0.5467, 0.0309], ["La", 0.7704, 0.648, 0.3573], ["O", 0.6557, 0.2476, 0.365], ["O", 0.5964, 0.3567, 0.7057], ["O", 0.0622, 0.9632, 0.3511], ["O", 0.6772, 0.2399, 0.9542], ["B", 0.0933, 0.0664, 0.2883], ["O", 0.7819, 0.763, 0.9707], ["La", 0.3557, 0.7267, 0.7722], ["O", 0.4173, 0.8536, 0.3286], ["La", 0.6226, 0.2038, 0.5843], ["La", 0.2598, 0.0454, 0.6394], ["O", 0.3114, 0.3776, 0.9675], ["La", 0.2998, 0.0115, 0.0371], ["O", 0.905, 0.8086, 0.6085], ["B", 0.5246, 0.6034, 0.9347], ["O", 0.5216, 0.6957, 0.6454], ["O", 0.0163, 0.9239, 0.8034], ["B", 0.4502, 0.1013, 0.3901], ["O", 0.8246, 0.241, 0.5957], ["O", 0.7044, 0.0911, 0.8003], ["La", 0.942, 0.7223, 0.8403], ["O", 0.9032, 0.9991, 0.1591], ["O", 0.4829, 0.0458, 0.9158], ["O", 0.7069, 0.9853, 0.0808], ["O", 0.4672, 0.9607, 0.148], ["O", 0.4, 0.1817, 0.3214], ["O", 0.7497, 0.6204, 0.1239], ["B", 0.4663, 0.0475, 0.7964], ["O", 0.7676, 0.6528, 0.5624], ["O", 0.5294, 0.7216, 0.9204], ["O", 0.3171, 0.635, 0.0503], ["O", 0.2143, 0.2046, 0.5183], ["O", 0.0471, 0.1731, 0.3154], ["B", 0.7814, 0.7346, 0.0834], ["La", 0.2287, 0.3061, 0.3391], ["B", 0.1028, 0.5685, 0.7347], ["La", 0.636, 0.8966, 0.8914], ["O", 0.5671, 0.6515, 0.2185], ["O", 0.1991, 0.0298, 0.8391], ["B", 0.1115, 0.2498, 0.5664], ["La", 0.7933, 0.409, 0.0454], ["O", 0.8793, 0.0062, 0.4494], ["B", 0.8032, 0.9437, 0.1356], ["O", 0.4403, 0.0789, 0.5069], ["B", 0.4686, 0.9377, 0.2631], ["O", 0.008, 0.6958, 0.3335], ["O", 0.7052, 0.0014, 0.5603], ["O", 0.0011, 0.5663, 0.6698], ["B", 0.0313, 0.579, 0.2962], ["La", 0.5246, 0.8737, 0.5157], ["O", 0.2046, 0.2941, 0.1249], ["B", 0.7489, 0.1731, 0.8788], ["O", 0.9387, 0.5016, 0.3122], ["O", 0.2885, 0.8421, 0.6042], ["O", 0.0244, 0.6819, 0.0184], ["O", 0.7269, 0.8558, 0.4132], ["O", 0.4872, 0.5326, 0.8459], ["O", 0.1355, 0.4778, 0.8047], ["La", 0.8845, 0.3061, 0.3885], ["O", 0.0799, 0.9729, 0.9964], ["O", 0.3968, 0.2165, 0.066], ["O", 0.3852, 0.551, 0.5854], ["La", 0.1038, 0.7547, 0.5449], ["La", 0.3568, 0.6582, 0.2708], ["B", 0.4708, 0.6341, 0.5544], ["O", 0.815, 0.5017, 0.8452], ["O", 0.0588, 0.9791, 0.5541], ["O", 0.4357, 0.1501, 0.7396], ["La", 0.0453, 0.832, 0.1607], ["O", 0.9875, 0.3702, 0.9845], ["O", 0.1619, 0.0491, 0.1949], ["La", 0.4824, 0.3112, 0.8707]]}, "structure_after_r2scan": {"lattice_angstrom": [[11.323, 0.009, 0.221], [0.009, 11.068, 0.188], [0.221, 0.188, 11.724]], "sites_fractional": [["O", 0.2592, 0.6159, 0.4643], ["La", 0.004, 0.1759, 0.0881], ["O", 0.0594, 0.2196, 0.662], ["O", 0.3665, 0.4529, 0.3925], ["O", 0.0512, 0.3404, 0.4838], ["O", 0.6914, 0.4387, 0.3767], ["B", 0.0929, 0.9823, 0.8766], ["B", 0.6458, 0.3544, 0.3066], ["La", 0.6695, 0.5535, 0.7349], ["B", 0.997, 0.9867, 0.4581], ["B", 0.2919, 0.7379, 0.0483], ["B", 0.2977, 0.2859, 0.0475], ["B", 0.6189, 0.5968, 0.1269], ["O", 0.8604, 0.2183, 0.8719], ["O", 0.1277, 0.5116, 0.2551], ["O", 0.2497, 0.7975, 0.1438], ["B", 0.8169, 0.7443, 0.636], ["O", 0.8005, 0.8072, 0.1732], ["O", 0.2997, 0.8048, 0.9485], ["La", 0.9824, 0.382, 0.7805], ["O", 0.5248, 0.6595, 0.447], ["O", 0.6212, 0.3741, 0.194], ["La", 0.1442, 0.4997, 0.0378], ["B", 0.3392, 0.5258, 0.4798], ["O", 0.4819, 0.9317, 0.7366], ["O", 0.7601, 0.7702, 0.7418], ["O", 0.1539, 0.7123, 0.7345], ["O", 0.5233, 0.0177, 0.329], ["O", 0.8543, 0.2728, 0.1754], ["La", 0.5769, 0.1598, 0.1622], ["La", 0.8873, 0.0722, 0.6745], ["B", 0.7631, 0.955, 0.4757], ["O", 0.5797, 0.5446, 0.0298], ["La", 0.7391, 0.647, 0.367], ["O", 0.6436, 0.236, 0.3519], ["O", 0.6046, 0.3598, 0.711], ["O", 0.058, 0.9551, 0.3576], ["O", 0.6658, 0.24, 0.9569], ["B", 0.092, 0.0567, 0.2878], ["O", 0.7824, 0.7619, 0.9787], ["La", 0.359, 0.7388, 0.7688], ["O", 0.4067, 0.8454, 0.3291], ["La", 0.6108, 0.2232, 0.5682], ["La", 0.2549, 0.056, 0.6351], ["O", 0.2858, 0.3489, 0.9465], ["La", 0.2969, 0.0023, 0.0318], ["O", 0.9218, 0.7999, 0.6123], ["B", 0.5202, 0.5985, 0.9379], ["O", 0.5232, 0.6901, 0.6437], ["O", 0.0018, 0.9454, 0.812], ["B", 0.4437, 0.1053, 0.3826], ["O", 0.8104, 0.2383, 0.5696], ["O", 0.7108, 0.0899, 0.8121], ["La", 0.949, 0.7289, 0.8493], ["O", 0.8944, 0.9968, 0.1658], ["O", 0.4727, 0.0452, 0.9038], ["O", 0.7021, 0.9824, 0.0849], ["O", 0.456, 0.9605, 0.1511], ["O", 0.3915, 0.1824, 0.3115], ["O", 0.7478, 0.6088, 0.1271], ["B", 0.4638, 0.0411, 0.7874], ["O", 0.7723, 0.6525, 0.5723], ["O", 0.5312, 0.7185, 0.9118], ["O", 0.3247, 0.6198, 0.0629], ["O", 0.2206, 0.2306, 0.5262], ["O", 0.0499, 0.1684, 0.3105], ["B", 0.7806, 0.727, 0.0882], ["La", 0.2226, 0.3159, 0.3356], ["B", 0.119, 0.5922, 0.7349], ["La", 0.6402, 0.8983, 0.8966], ["O", 0.5612, 0.646, 0.2124], ["O", 0.2008, 0.0239, 0.8326], ["B", 0.1072, 0.2655, 0.5582], ["La", 0.7917, 0.4042, 0.037], ["O", 0.8774, 0.01, 0.4596], ["B", 0.7958, 0.939, 0.1401], ["O", 0.4356, 0.0901, 0.4979], ["B", 0.4571, 0.934, 0.2632], ["O", 0.0464, 0.6934, 0.3352], ["O", 0.6929, 0.0076, 0.5584], ["O", 0.051, 0.5562, 0.6505], ["B", 0.033, 0.5724, 0.3075], ["La", 0.5146, 0.8787, 0.5144], ["O", 0.2058, 0.291, 0.1281], ["B", 0.7445, 0.1818, 0.8806], ["O", 0.9234, 0.5202, 0.3261], ["O", 0.3036, 0.8548, 0.5923], ["O", 0.0214, 0.6824, 0.0288], ["O", 0.7266, 0.8602, 0.4184], ["O", 0.4803, 0.5242, 0.8579], ["O", 0.133, 0.5237, 0.8323], ["La", 0.8792, 0.3062, 0.3822], ["O", 0.0795, 0.9792, 0.9944], ["O", 0.3981, 0.2167, 0.0617], ["O", 0.4078, 0.5306, 0.5781], ["La", 0.1159, 0.7521, 0.5313], ["La", 0.3583, 0.6512, 0.272], ["B", 0.4881, 0.6238, 0.5537], ["O", 0.8354, 0.5171, 0.8434], ["O", 0.0603, 0.9934, 0.5514], ["O", 0.4382, 0.1454, 0.7255], ["La", 0.0402, 0.829, 0.1668], ["O", 0.9949, 0.3697, 0.9882], ["O", 0.1543, 0.0325, 0.1918], ["La", 0.4762, 0.2985, 0.8633]]}, "run_times": ["r²SCAN and HSE06 on the channel's crystal in our DFT code (8 atoms): 8 s on 16 vCPUs (Intel Xeon).", "melt, quench and vibrations of the glass with PET-MAD, 6 runs (105 atoms): 2,543 to 3,599 s each on 4 vCPUs (AMD EPYC).", "r²SCAN relaxation of the glass in our DFT code, 6 runs (105 atoms): 509 to 1,582 s each on 16 vCPUs (AMD EPYC, Intel Xeon).", "levels of the glass in our DFT code, once with HSE06 and twice with dielectric-dependent PBE0, 6 runs (105 atoms): 310 to 677 s each on 16 vCPUs (AMD EPYC, Intel Xeon).", "melt and quench of the insulator on the channel with PET-MAD, 10 runs (280 atoms): 1,068 to 3,169 s each on 16 vCPUs (AMD EPYC, Intel Xeon).", "r²SCAN relaxation of the stack in our DFT code, 10 runs (376 atoms): 265 to 676 s each on 16 vCPUs (Intel Xeon)."]}